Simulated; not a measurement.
{"formula": "BaBr2", "space_group": "Pnma", "property": "relaxed structure and ground state", "method": {"name": "PBE0", "program": "dft", "in_general": "The crystal is relaxed with density functional theory in a plane-wave PAW code, using PBE0, a hybrid functional with a quarter of exact exchange, with spin. DFT starts from a learned potential's guess (PET-MAD or PET-OMat) where that lies near the starting structure, and from the starting structure too where the guess goes far. A few collinear magnetic orders are tried wherever a moment survives, and the relaxation keeps the starting symmetry unless such an order lowers it. All this is at 0 K, for perfectly ordered crystals, without zero-point energy, spin–orbit coupling, a Hubbard U or long-range dispersion forces. Here r²SCAN relaxes each crystal first and searches its magnetic orders. PBE0 then relaxes it again on a coarser k-mesh, and its energy is corrected to the usual mesh by the change that r²SCAN shows between the two. In HSE06, where we tested it, that leaves an error of about 2 meV per atom in an insulator, and up to 20 in a metal. Where both functionals give a crystal no moments and a gap of over 0.15 eV, and r²SCAN shows that the coarser mesh displaces its structure, that is corrected in the same way."}, "structure": {"cell": {"a": 8.322, "b": 5.027, "c": 9.998}, "sites": [["Ba", "4c", 0.2455, 0.25, 0.1124], ["Br", "4c", 0.0226, 0.25, 0.8343], ["Br", "4c", 0.1422, 0.25, 0.4267]], "relaxed_in": "PBE0", "starting_structure": "a measured one from the Crystallography Open Database", "before_relaxation": {"space_group": "Pnma", "cell": {"a": 8.276, "b": 4.956, "c": 9.919}, "sites": [["Ba", "4c", 0.2447, 0.25, 0.1149], ["Br", "4c", 0.0284, 0.25, 0.8401], ["Br", "4c", 0.1422, 0.25, 0.4272]]}}, "values": {"volume_Å3_per_atom": 34.86, "density_g_per_cm3": 4.72, "formation_energy_eV_per_atom": -2.473, "band_gap_eV": 6.24, "least_direct_gap_eV": 6.24, "magnetic_order": "none"}, "measured": ["Measured at an unlisted temperature: a = 8.276 Å, b = 4.956 Å and c = 9.919 Å (Brackett et al., Journal of Physical Chemistry 67, 2132, 1963; COD 1527183). The relaxed volume is 2.8% larger. In the measured cell, the relaxed fractional coordinates put every atom within 0.08 Å of its measured place."], "notes_on_the_results": {"notes": ["Relaxed BaBr₂: space group Pnma, 12 atoms in the primitive cell, 34.86 Å³ per atom, 4.72 g/cm³", "Neighbours: Ba has 9 Br (7 at 3.26 to 3.40 and 2 at 3.87 Å). Br1 has 5 Ba (1 at 3.34, 2 at 3.40 and 2 at 3.87 Å). Br2 has 4 Ba (3 at 3.26 and 1 at 3.32 Å).", "Formation energy: −2.473 eV per atom, from bcc Ba (space group Im-3m) and solid Br₂ (space group Cmce).", "Magnetism: no moments.", "r²SCAN had relaxed the crystal to 34.57 Å³ per atom.", "Band gap (PBE0): 6.24 eV, direct, at Γ. On this structure r²SCAN's gap is 4.89 eV, and direct."]}, "run_times": {"this_calculation": ["r²SCAN single point, 4 runs (12 atoms): from 4 s (8 k-points) to 10 s (108 k-points) on 4 vCPUs (AMD EPYC), summing to 31 s.", "r²SCAN relaxation (12 atoms, 24 k-points, 4 steps): 8 s on 4 vCPUs (AMD EPYC).", "PBE0 relaxation (12 atoms, 8 k-points, 4 steps): 16 s on 16 vCPUs (AMD EPYC).", "r²SCAN single point with band energies (12 atoms, 24 k-points, bands at 54 k-points): 10 s on 16 vCPUs (Intel Xeon).", "r²SCAN single point with band energies (12 atoms, 24 k-points, bands at 14 k-points): 7 s on 4 vCPUs (AMD EPYC).", "PBE0 single point with band energies (12 atoms, 18 k-points, bands at 2 k-points): 13 s on 16 vCPUs (AMD EPYC).", "Together these used 13 vCPU-minutes."]}}